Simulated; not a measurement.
{"formula": "AgGaP2Se6", "space_group": "P-31c", "property": "point defect", "of": {"defect": "As on Se's site"}, "method": {"name": "r²SCAN+rVV10 supercell at one k-point, searched from several starting structures in PBEsol, corrected for its size, and set against HSE06's band edges", "program": "VASP 6.6.1, with our DFT code for the band edges and the permittivity, and pydefect 0.10.1 for the correction", "known_error": "Twenty-four acceptors' levels were 0.26 eV from measured ones on average, and mostly too deep; formation energies were 0.5 eV off for Schottky and Frenkel pairs, nearly all in halides, and a like calculation of neutral oxygen vacancies was 0.8 eV off."}, "notes": ["Charges from +1 to −1 were calculated, in a supercell of 60 atoms whose images lie 11.0 Å apart. There, at one mean-value k-point, away from Γ, VASP relaxed ten defect structures with PBEsol, and then, with r²SCAN+rVV10, the best at each charge that the defect held. A relaxation stops, often at its first step in the second functional, once it is predicted to gain under 4 meV more in the first or 8 meV in the second, and that gain is counted. One that runs out of steps may have up to 50 meV left. The size correction (after Kumagai and Oba) uses a static permittivity of 6.4 to 18.6 by axis.", "The remaining notes are on the crystal's structure and ground state.", "A real form can lie above another if it is made at high pressure or temperature. DFT can also misrank two forms, as r²SCAN puts rutile above anatase, and hcp Co above bcc.", "r²SCAN+rVV10 puts Cu's and Ag's filled d levels too high, so such a compound's gap is typically 0.6 to 1.1 eV too narrow, and can close."], "caution": "Some of these results are doubtful; see the notes after them.", "values": {"host_band_gap_eV": 1.36, "stable_charges": [0, -1], "transition_levels": [{"charges": "0/-1", "above_valence_band_eV": 0.84, "below_conduction_band_eV": 0.52}], "formation_energy_with_fermi_level_at_valence_band_top_eV": {"+1": 1.23, "0": 1.04, "-1": 1.88}, "formation_energy_with_fermi_level_in_mid_gap_eV": 1.04, "growth_for_these_energies": {"favours_the_defect": "most", "chemical_potentials_from_elements_at_0_K_eV": {"As": -0.1, "Se": -0.17}, "in_equilibrium_with": ["elemental P", "solid Ga₂Se₃ from the Materials Project", "solid AgGaSe₂ from the Materials Project", "solid AgAsP₂Se₆ (structure by analogy)"]}, "unpaired_electrons": {"0": 1, "-1": 0}, "capture_of_a_carrier": {"charge_before": -1, "captures": "hole", "zero_phonon_line_eV": 0.84, "relaxation_energy_eV": 0.22, "mean_phonon_energy_meV": 23, "huang_rhys_factor": 9.6, "classical_barrier_to_nonradiative_capture_eV": 0.42, "emission_peak_if_radiative_eV": 0.61, "emission_width_at_300_K_eV": 0.26}}, "structure": {"cell": {"a": 6.372, "c": 13.404}, "sites": [["Ag", "2c", "1/3", "2/3", 0.25], ["Ga", "2a", 0, 0, 0.25], ["P", "4f", "1/3", "2/3", 0.6665], ["Se", "12i", 0.0171, 0.32, 0.6222]], "relaxed_in": "r²SCAN+rVV10", "starting_structure": "a measured one from the Crystallography Open Database"}, "ground_state": {"method": "r²SCAN+rVV10", "program": "our DFT code", "energy_above_hull_meV_per_atom": 6, "magnetic_order": "none"}, "notes_on_the_results": {"notes": ["Aligned by the mean electrostatic potential, HSE06's valence-band top lies 0.36 eV below r²SCAN+rVV10's, and its conduction-band bottom 0.22 eV above r²SCAN+rVV10's, whose gap is 0.78 eV with the supercell's settings. Unless it is said below, a deep level stays put while those edges move, so its depth changes by that edge's shift.", "No positive state was found to be stable in the gap (though the crossing (+1/0) lies only 0.18 eV inside the valence band).", "At a charge of −1, it has 1 P at 2.25 Å, 1 Ga at 2.47 Å and 1 Ag at 2.65 Å, where Se had 1 P at 2.20 Å and 1 Ga at 2.62 Å. At a charge of 0, with one unpaired electron and 54% of the atoms' spin on one As and one Ag, it has 1 P at 2.29 Å, 1 Ga at 2.50 Å and 1 Ag at 2.69 Å, where Se had 1 P at 2.20 Å, 1 Ga at 2.62 Å and 1 Ag at 2.85 Å.", "At a charge of −1 the defect can capture a hole from the valence-band top, which frees 0.84 eV. The atoms then move, by 3.5 amu^½ Å in mass-weighted distance, and give 0.22 eV to phonons, so the emission peaks at 0.61 eV. Of that relaxation, 0.09 eV is the correction for the cell's size, mostly for the ions' polarisation beyond it. The motion and its forces are only those within the cell. By the forces that set off that motion, the phonons' mean energy is 23 meV, and so the Huang–Rhys factor is 9.6. That makes the band 0.17 eV wide at half its height in the cold, and 0.26 eV at 300 K. The two states' parabolas cross 0.42 eV up, which is the classical barrier to capture without light. Any error in HSE06's gap passes into these energies. Stiff modes rule the phonons' mean energy, so the Huang–Rhys factor is a lower bound. In our tests in GaN, this method's emission peaks were 0.15 to 0.9 eV too low.", "At a charge of +1, where it isn't stable, the last carriers may be the band's own, which only so small a cell holds near the defect. Only the nearest neighbours are listed, so longer bonds may be left out.", "The remaining notes are on the crystal's structure and ground state.", "The crystal lies 6 meV per atom above another structure of this formula, a measured one (COD 1509346) in space group Pbca."]}, "run_times": {"this_property": ["Our DFT code, r²SCAN single point, 2 runs (20 atoms): 14 s (32 k-points) and 25 s (108 k-points) on 4 vCPUs (AMD EPYC).", "Our DFT code, r²SCAN single point with band energies, 3 runs (20 atoms, 75 k-points): from 13 s (bands at 33 k-points) to 18 s (bands at 54 k-points) on 16 vCPUs (AMD EPYC), summing to 44 s.", "Our DFT code, HSE06 single point with band energies (20 atoms, 48 k-points, bands at 2 k-points): 2.4 min on 32 vCPUs (AMD EPYC).", "Our DFT code, r²SCAN single point with band energies (20 atoms, 48 k-points, bands at 4 k-points): 22 s on 4 vCPUs (AMD EPYC).", "Our DFT code, r²SCAN DFPT Γ-point phonons, permittivity and Born charges with their ground state (20 atoms, 75 k-points, 147-point k-mesh for the density and further k-points of its own for the field's response): 2.8 min on 16 vCPUs (AMD EPYC).", "pydefect, finite-size charge corrections, 29 runs: 2 to 5 s each on 4 vCPUs (Intel Xeon), summing to 78 s.", "Its runs, timed or not, include those on the perfect crystal, and any on an element, but not those behind its hull of competing phases."]}}